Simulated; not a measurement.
{"formula": "Ca3Ni4P4", "space_group": "Immm", "property": "optical response and colour of a metal", "method": {"name": "r²SCAN", "program": "dft", "known_error": "In our tests on 21 metals, its reflectance near 633 nm missed the measured one by 4 percentage points in the median, but by 19 to 28 in copper, TiN and AuAl₂, and in an earlier test by 38 in VN."}, "notes": ["The spectrum is that of independent particles, without local fields or spin–orbit coupling. The free electrons' damping isn't calculated, but taken as 0.1 eV. The transitions between bands are smeared by 0.1 eV, and their lifetimes, which would smooth peaks and dips, are left out.", "A reflectance is a flat surface's at normal incidence, and the colour is that of its mirror reflection in daylight. They and ε are means over polarisations. The film is free-standing and has that mean ε, and the sunlight is AM1.5G. The sphere is far smaller than the wavelength, and a value for a range is a mean over photon energy.", "The lowest plasmon is taken as the first energy at which ε₁ rises through zero with an ε₂ under 2, or under 5 if that zero is sharp. The strongest peak of energy loss can lie far higher. Over 8 eV ε₁ often grazes zero, so the plasmon can be many eV wide, and another zero could have counted. Its energy hasn't been tested against measurement."], "structure": {"cell": {"a": 3.871, "b": 3.988, "c": 22.581}, "sites": [["Ca", "2a", 0, 0, 0], ["Ca", "4j", 0.5, 0, 0.1477], ["Ni", "4i", 0, 0, 0.2495], ["Ni", "4j", 0.5, 0, 0.4025], ["P", "4i", 0, 0, 0.4474], ["P", "4j", 0.5, 0, 0.3042]], "relaxed_in": "r²SCAN", "starting_structure": "a calculated one from the Alexandria database"}, "values": {"unscreened_plasma_energy_of_free_electrons_eV": 3.61, "least_unscreened_plasma_energy_over_polarisations_eV": 3.26, "polarisation_of_plasmon_and_onset": "along a", "lowest_plasmon_eV": 17.28, "interband_onset_eV": null, "reflectance_percent": {"450 nm": 37, "550 nm": 44, "633 nm": 45, "650 nm": 45}, "permittivity_at_633_nm": {"ε1": 0.93, "ε2": 11}, "interband_ε2": {"0.5 eV": 42, "0.75 eV": 22, "1 eV": 15, "1.25 eV": 16, "1.5 eV": 15, "2 eV": 11, "3 eV": 7.3, "5 eV": 6.5}, "colour_CIELAB": {"L*": 72, "a*": -1, "b*": 8, "C*": 8}, "sunlight_absorbed_by_an_opaque_piece_percent": 50, "daylight_through_a_10_nm_film_percent": 40, "width_of_hyperbolic_range_eV": 0.0, "absorption_of_a_small_sphere_in_water_um2_per_um3": {"400 to 700 nm": 24, "700 to 1350 nm": 8.7}, "mean_interband_ε2_from_800_to_2500_nm": 20}, "ground_state": {"method": "r²SCAN", "program": "dft", "energy_above_hull_meV_per_atom": 10, "magnetic_order": "none"}, "notes_on_the_results": {"notes": ["The free electrons' plasma energy is 3.61 eV (4.2 along a, 3.3 along b and 3.3 along c). The plasmon is given for light polarised along a, where the crystal conducts best. That polarisation's ε₁ first rises through zero at 1.14 eV, but with an ε₂ of 16 that is too damped to count as a plasmon. The lowest zero that is sharp, or has little loss, is the plasmon at 17.28 eV. By axis, the lowest plasmons are: none under 8 eV (a zero at 1.14 eV is too damped) along a, 1.10 eV along b and 3.16 eV along c.", "Up to 8 eV, the mean ε₂ of the transitions between bands has a local peak of 7.0 at 4.5 eV. For light polarised along a, the ε₂ of the transitions between bands is already over 1 at 0.3 eV, the lowest energy that is looked at, so no onset is given. A clear window, in which it stays under 1 just above the plasmon, is looked for only where the plasmon lies under 5 eV.", "At 633 nm, by axis, ε is 0.05 + 12i along a, 6.5 + 10i along b and −3.7 + 11i along c. Depending on the polarisation, it reflects 45% along a, 37% along b and 52% along c, a contrast of 16 points by the unrounded values.", "Between 0.5 and 5 eV, a small sphere of it in water absorbs with its most prominent peak at 3.08 eV, where its cross-section for each volume is 40 μm² per μm³ and ε is −1.2 + 4.8i for the polarisation that absorbs most. The sphere's plasmon needs ε₁ near −3.5 and a small ε₂.", "From 1.11 eV to 3.15 eV, ε₁ is negative for one polarisation and positive for another, and that is the widest of several such stretches. But to count as hyperbolic it has to be larger in size than ε₂ in both, and no such range is 0.05 eV wide. Within that stretch it comes nearest at 1.53 eV, where ε is −3.0 + 17i along a, 7.1 + 9.3i along b and −13 + 18i along c."]}, "run_times": {"this_property": ["r²SCAN single point with independent-particle optics (11 atoms, 432 k-points, 88 empty bands): 42 min on 4 vCPUs (AMD EPYC)."]}}